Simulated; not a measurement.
{"material": "Fm-3m Co₂FeAl(100) on R-3m Sb(01-15)", "family": "joints between two conductors", "design": {"substrate": "Sb", "film": "Co2FeAl", "fit": 1}, "method": "One abrupt interface between two stoichiometric slabs in vacuum, at 0 K, with the film strained to the substrate. Indices are on the axes of each space group's standard setting. Each crystal was relaxed beforehand in r²SCAN+rVV10 in VASP. The learned potential PET-MAD ranked its faces and endings, and with D3 chose the arrangement, and but for magnetic metals and some other magnets set the film's thinning and inner displacements and each slab's far face, which DFT holds as they are. r²SCAN+rVV10 in our DFT code (PAW, 480 eV, dipole correction) relaxed up to 6 Å on each side of the interface, and the same atoms of each slab alone, for up to three pairs of endings. The values are those of the pair with the highest work of separation less the cost of its two cuts, which is the potential's less what the bare slabs gain in DFT.", "check_against_measurements": {"summary": "The works were compared with published values for 30 pairs. The 6 pairs of solid elements, whose values rest on estimated surface energies, were 0.27 J/m² off (root mean square), but the 24 of a metal on a carbide, nitride or boride, mostly measured as liquid drops and then raised by 28% (the median by which the solid metals' calculated surface energies exceed their liquids' measured surface tensions), were 1.3 J/m² too high on average, and their differences hardly beat predicting none (1.15 against 1.26 J/m²). The work functions of 41 faces, nearly all of elements, were 0.31 eV off, and 0.11 eV too low on average. Works between other compounds, and the distance, are unchecked. About a fifth of the library was added after this comparison: most of its magnets, ordered alloys and semimetals, every crystal of over 24 atoms, and those with Pr, Nd or a noble gas.", "properties": {"work of separation": {"bar": "missed, with an error in a change of 1.18 J/m², against a bar of 0.45 and 1.44 for predicting no change", "least_change_taken_as_resolved": "1.45 J/m²"}, "contact potential": {"bar": "missed, with an error in a change of 0.41 eV, against a bar of 0.30 and 0.82 for predicting no change", "least_change_taken_as_resolved": "0.45 eV"}}}, "warnings": ["Nothing tests how far the two crystals would react in time, or whether this interface could be grown. Other faces, endings or oxygen contents can give very different values."], "caution": "Some of these results are doubtful; see the notes after them.", "substrate": {"formula": "Sb", "space_group": "R-3m", "lattice_lengths_A": [4.33, 4.33, 11.337], "face": "(01-15)", "cells_in_the_ending": 1, "outer_planes_before_relaxing": "Sb, Sb at 0.7 Å, Sb at 1.9 Å, Sb at 2.6 Å", "bare_work_function_eV": 4.16}, "film": {"formula": "Co2FeAl", "space_group": "Fm-3m", "lattice_lengths_A": [5.644, 5.644, 5.644], "face": "(100)", "cells_in_the_ending": 1, "outer_planes_before_relaxing": "Co₂, FeAl at 1.4 Å, Co₂ at 2.8 Å", "on_the_relaxed_bare_face": "each element's outermost atom lies at a depth of 0.0 Å for Co, 1.5 Å for Al and 1.6 Å for Fe", "note": "The lattice lengths are the unstrained crystal's, and the bare levels the strained film's.", "bare_work_function_eV": 4.2}, "fit": "6 cells of Co₂FeAl(100) on 3 of Sb(01-15), with [01-1] along [12-3-1], in 94.9 Å² and 156 atoms; the film is strained by +4.0% and −4.6% in the plane and +0.3% along its normal", "values": {"work_of_separation_J_per_m2": 2.21, "shortest_distance_across_A": 2.45, "contact_potential_eV": 0.04}, "standard_errors": {"work_of_separation_J_per_m2": 0.41, "contact_potential_eV": 0.1, "shortest_distance_across_A": 0.08}, "definitions": {"work_of_separation_J_per_m2": "The energy to part the interface into two relaxed slabs, with the film still strained.", "shortest_distance_across_A": "The shortest distance between an atom of the substrate and one of the film.", "contact_potential_eV": "The film's work function less the substrate's, on the bare faces that join.", "standard_errors": "Rough allowances for tied endings, a field in a slab, charge in r²SCAN's bands or a semimetal's gap on the k-mesh. They aren't statistical, and leave out the method's own error."}, "search": ["the learned potential PET-MAD, with D3's dispersion, relaxed 32 placings of 2 pairs of endings, and has a work of separation of 2.17 J/m² for this one", "Sb ends, before relaxing and in one cell of its face, in Sb, Sb at 0.7 Å, Sb at 1.9 Å, Sb at 2.6 Å", "Co₂FeAl ends, before relaxing and in one cell of its face, in Co₂, FeAl at 1.4 Å, Co₂ at 2.8 Å", "the potential has no spin, and was given Ni in place of Co and Cr in place of Fe", "in the search, ferromagnetic Co₂FeAl kept its bulk's structure throughout"], "other_endings": ["in the same DFT with Co₂FeAl ending in FeAl, Co₂ at 1.4 Å, FeAl at 2.8 Å, which ranks 0.83 J/m² behind: contact potential −0.11 eV and work of separation 1.39 J/m², with a bare work function of 4.05 eV for Co₂FeAl and Fe–Sb nearest across (its joined cell's furthest atom, of Sb, moved 2.23 Å; less sure, for a rearranged joined cell and the start of a reaction or of mixing)", "another pair of endings ties with the first, in this ranking or in the potential's alone, so its values could have come first"], "bonding": "shortest distance across 2.45 Å (Co–Sb, the film's atom first); contacts within 1.17 times their covalent radii and 0.7 Å of both atoms' shortest: Co–Sb 25.3 per nm² at 2.45–2.84 Å, Fe–Sb 5.3 per nm² at 2.86–3.07 Å", "structure": {"cell_A": [[2.165, 7.303, 0.0], [-12.989, 0.0, 0.0], [0.0, 0.0, 38.4]], "symbols": "Sb Sb Sb Sb Sb Sb Sb Sb Sb Sb Sb Sb Sb Sb Sb Sb Sb Sb Sb Sb Sb Sb Sb Sb Sb Sb Sb Sb Sb Sb Sb Sb Sb Sb Sb Sb Fe Al Co Co Fe Al Co Co Fe Al Co Co Fe Al Co Co Fe Al Co Co Fe Al Co Co Fe Al Co Co Fe Al Co Co Fe Al Co Co Fe Al Co Co Fe Al Co Co Fe Al Co Co Fe Al Co Co Fe Al Co Co Fe Al Co Co Fe Al Co Co Fe Al Co Co Fe Al Co Co Fe Al Co Co Fe Al Co Co Fe Al Co Co Fe Al Co Co Fe Al Co Co Fe Al Co Co Fe Al Co Co Fe Al Co Co Fe Al Co Co Fe Al Co Co Fe Al Co Co Fe Al Co Co", "substrate_atoms": 36, "positions_from_the_learned_potential_A": [[-8.66, 3.28, 6.87], [-6.49, 1.5, 7.58], [-6.5, 6.33, 8.69], [-8.66, 4.56, 9.43], [-6.5, 2.18, 10.45], [-8.67, 0.39, 11.23], [-8.65, 5.4, 12.55], [-6.49, 3.6, 13.27], [-8.62, 1.35, 14.31], [-8.7, 6.97, 14.99], [-6.91, 5.48, 17.13], [-8.21, 1.81, 17.21], [-4.33, 3.28, 6.87], [-2.16, 1.5, 7.58], [-2.17, 6.33, 8.69], [-4.33, 4.56, 9.43], [-2.17, 2.18, 10.45], [-4.34, 0.39, 11.23], [-4.35, 5.34, 12.47], [-2.17, 3.59, 13.28], [-4.34, 1.2, 14.41], [-4.39, 6.68, 14.96], [-3.18, 4.28, 17.15], [-4.3, 0.68, 17.27], [0.0, 3.28, 6.87], [-10.82, 1.5, 7.58], [-10.83, 6.33, 8.69], [-0.0, 4.56, 9.43], [-10.83, 2.18, 10.45], [-0.01, 0.39, 11.23], [0.01, 5.36, 12.55], [-10.8, 3.61, 13.24], [-0.11, 1.43, 14.36], [0.09, 6.75, 15.11], [-9.99, 4.51, 16.94], [0.42, 2.97, 17.07], [-8.26, 1.86, 31.53], [-4.65, 6.73, 31.53], [-6.27, 1.25, 30.12], [-8.8, 0.03, 30.12], [-4.65, 6.73, 28.7], [-8.26, 1.86, 28.7], [-8.8, 0.03, 27.29], [-6.27, 1.25, 27.29], [-8.26, 1.86, 25.87], [-4.65, 6.73, 25.87], [-6.27, 1.25, 24.46], [-8.8, 0.03, 24.46], [-4.65, 6.73, 23.04], [-8.26, 1.86, 23.04], [-8.8, 0.03, 21.63], [-6.27, 1.25, 21.63], [-8.26, 1.86, 20.21], [-4.65, 6.73, 20.21], [-6.27, 1.25, 18.8], [-8.8, 0.03, 18.8], [-7.18, 5.51, 31.53], [-5.73, 3.08, 31.53], [-5.19, 4.9, 30.12], [-7.72, 3.69, 30.12], [-5.73, 3.08, 28.7], [-7.18, 5.51, 28.7], [-7.72, 3.69, 27.29], [-5.19, 4.9, 27.29], [-7.18, 5.51, 25.87], [-5.73, 3.08, 25.87], [-5.19, 4.9, 24.46], [-7.72, 3.69, 24.46], [-5.73, 3.08, 23.04], [-7.18, 5.51, 23.04], [-7.72, 3.69, 21.63], [-5.19, 4.9, 21.63], [-7.18, 5.51, 20.21], [-5.73, 3.08, 20.21], [-5.19, 4.9, 18.8], [-7.72, 3.69, 18.8], [0.76, 3.08, 31.53], [-10.78, 0.64, 31.53], [-10.24, 2.47, 30.12], [0.22, 1.25, 30.12], [-10.78, 0.64, 28.7], [0.76, 3.08, 28.7], [0.22, 1.25, 27.29], [-10.24, 2.47, 27.29], [0.76, 3.08, 25.87], [-10.78, 0.64, 25.87], [-10.24, 2.47, 24.46], [0.22, 1.25, 24.46], [-10.78, 0.64, 23.04], [0.76, 3.08, 23.04], [0.22, 1.25, 21.63], [-10.24, 2.47, 21.63], [0.76, 3.08, 20.21], [-10.78, 0.64, 20.21], [-10.24, 2.47, 18.8], [0.22, 1.25, 18.8], [1.84, 6.73, 31.53], [-9.7, 4.3, 31.53], [-9.16, 6.12, 30.12], [1.3, 4.9, 30.12], [-9.7, 4.3, 28.7], [1.84, 6.73, 28.7], [1.3, 4.9, 27.29], [-9.16, 6.12, 27.29], [1.84, 6.73, 25.87], [-9.7, 4.3, 25.87], [-9.16, 6.12, 24.46], [1.3, 4.9, 24.46], [-9.7, 4.3, 23.04], [1.84, 6.73, 23.04], [1.3, 4.9, 21.63], [-9.16, 6.12, 21.63], [1.84, 6.73, 20.21], [-9.7, 4.3, 20.21], [-9.16, 6.12, 18.8], [1.3, 4.9, 18.8], [-3.21, 4.3, 31.53], [-1.76, 1.86, 31.53], [-1.22, 3.69, 30.12], [-3.75, 2.47, 30.12], [-1.76, 1.86, 28.7], [-3.21, 4.3, 28.7], [-3.75, 2.47, 27.29], [-1.22, 3.69, 27.29], [-3.21, 4.3, 25.87], [-1.76, 1.86, 25.87], [-1.22, 3.69, 24.46], [-3.75, 2.47, 24.46], [-1.76, 1.86, 23.04], [-3.21, 4.3, 23.04], [-3.75, 2.47, 21.63], [-1.22, 3.69, 21.63], [-3.21, 4.3, 20.21], [-1.76, 1.86, 20.21], [-1.22, 3.69, 18.8], [-3.75, 2.47, 18.8], [-4.29, 0.64, 31.53], [-0.68, 5.51, 31.53], [-2.3, 0.03, 30.12], [-2.67, 6.12, 30.12], [-0.68, 5.51, 28.7], [-4.29, 0.64, 28.7], [-2.67, 6.12, 27.29], [-2.3, 0.03, 27.29], [-4.29, 0.64, 25.87], [-0.68, 5.51, 25.87], [-2.3, 0.03, 24.46], [-2.67, 6.12, 24.46], [-0.68, 5.51, 23.04], [-4.29, 0.64, 23.04], [-2.67, 6.12, 21.63], [-2.3, 0.03, 21.63], [-4.29, 0.64, 20.21], [-0.68, 5.51, 20.21], [-2.3, 0.03, 18.8], [-2.67, 6.12, 18.8]], "relaxed_positions_A": [[-8.66, 3.28, 6.87], [-6.49, 1.5, 7.58], [-6.5, 6.33, 8.69], [-8.66, 4.56, 9.43], [-6.5, 2.18, 10.45], [-8.67, 0.39, 11.23], [-8.63, 5.35, 12.55], [-6.47, 3.58, 13.27], [-8.56, 1.31, 14.34], [-8.64, 6.9, 15.01], [-6.82, 5.54, 17.25], [-8.11, 1.72, 17.27], [-4.33, 3.28, 6.87], [-2.16, 1.5, 7.58], [-2.17, 6.33, 8.69], [-4.33, 4.56, 9.43], [-2.17, 2.18, 10.45], [-4.34, 0.39, 11.23], [-4.28, 5.28, 12.46], [-2.13, 3.53, 13.3], [-4.27, 1.15, 14.5], [-4.34, 6.65, 14.95], [-3.18, 4.34, 17.23], [-4.31, 0.71, 17.41], [0.0, 3.28, 6.87], [-10.82, 1.5, 7.58], [-10.83, 6.33, 8.69], [-0.0, 4.56, 9.43], [-10.83, 2.18, 10.45], [-0.01, 0.39, 11.23], [0.05, 5.31, 12.57], [-10.78, 3.55, 13.26], [-0.04, 1.34, 14.39], [0.14, 6.71, 15.16], [-9.84, 4.45, 17.08], [0.45, 2.94, 17.25], [-8.27, 1.87, 31.6], [-4.66, 6.74, 31.6], [-6.28, 1.26, 30.19], [-8.81, 0.05, 30.19], [-4.66, 6.74, 28.77], [-8.27, 1.87, 28.77], [-8.81, 0.05, 27.36], [-6.28, 1.26, 27.36], [-8.27, 1.87, 25.94], [-4.66, 6.74, 25.94], [-6.28, 1.26, 24.53], [-8.81, 0.05, 24.53], [-4.66, 6.74, 23.1], [-8.27, 1.87, 23.1], [-8.8, 0.04, 21.66], [-6.29, 1.26, 21.69], [-8.28, 1.9, 20.25], [-4.65, 6.75, 20.22], [-6.26, 1.3, 18.87], [-8.83, 0.05, 18.91], [-7.19, 5.52, 31.6], [-5.74, 3.09, 31.6], [-5.2, 4.91, 30.19], [-7.73, 3.7, 30.19], [-5.74, 3.09, 28.77], [-7.19, 5.52, 28.77], [-7.73, 3.7, 27.36], [-5.2, 4.91, 27.36], [-7.19, 5.52, 25.94], [-5.74, 3.09, 25.94], [-5.2, 4.91, 24.53], [-7.73, 3.7, 24.53], [-5.75, 3.09, 23.1], [-7.19, 5.53, 23.1], [-7.76, 3.71, 21.67], [-5.2, 4.92, 21.69], [-7.18, 5.51, 20.24], [-5.8, 3.1, 20.28], [-5.11, 4.84, 18.89], [-7.79, 3.73, 18.75], [0.75, 3.09, 31.6], [-10.79, 0.65, 31.6], [-10.25, 2.48, 30.19], [0.21, 1.26, 30.19], [-10.79, 0.65, 28.77], [0.75, 3.09, 28.77], [0.21, 1.26, 27.36], [-10.25, 2.48, 27.36], [0.75, 3.09, 25.94], [-10.79, 0.65, 25.94], [-10.25, 2.48, 24.53], [0.21, 1.26, 24.53], [-10.79, 0.66, 23.09], [0.75, 3.08, 23.11], [0.22, 1.26, 21.66], [-10.26, 2.51, 21.66], [0.74, 3.07, 20.18], [-10.77, 0.67, 20.29], [-10.3, 2.41, 18.67], [0.29, 0.96, 18.78], [1.83, 6.74, 31.6], [-9.71, 4.31, 31.6], [-9.17, 6.13, 30.19], [1.29, 4.91, 30.19], [-9.71, 4.31, 28.77], [1.83, 6.74, 28.77], [1.29, 4.91, 27.36], [-9.17, 6.13, 27.36], [1.83, 6.74, 25.94], [-9.71, 4.31, 25.94], [-9.17, 6.13, 24.53], [1.29, 4.91, 24.53], [-9.72, 4.3, 23.1], [1.84, 6.73, 23.1], [1.29, 4.87, 21.65], [-9.17, 6.11, 21.68], [1.82, 6.69, 20.3], [-9.73, 4.31, 20.16], [-9.12, 6.25, 18.75], [1.25, 5.0, 18.76], [-3.22, 4.31, 31.6], [-1.77, 1.87, 31.6], [-1.23, 3.7, 30.19], [-3.76, 2.48, 30.19], [-1.77, 1.87, 28.77], [-3.22, 4.31, 28.77], [-3.76, 2.48, 27.36], [-1.23, 3.7, 27.36], [-3.22, 4.31, 25.94], [-1.77, 1.87, 25.94], [-1.23, 3.7, 24.53], [-3.76, 2.48, 24.53], [-1.77, 1.88, 23.09], [-3.21, 4.31, 23.11], [-3.75, 2.48, 21.69], [-1.22, 3.69, 21.67], [-3.19, 4.32, 20.3], [-1.76, 1.87, 20.2], [-1.28, 3.77, 18.82], [-3.81, 2.57, 18.93], [-4.3, 0.65, 31.6], [-0.69, 5.52, 31.6], [-2.32, 0.05, 30.19], [-2.68, 6.13, 30.19], [-0.69, 5.52, 28.77], [-4.3, 0.65, 28.77], [-2.68, 6.13, 27.36], [-2.32, 0.05, 27.36], [-4.3, 0.65, 25.94], [-0.69, 5.52, 25.94], [-2.32, 0.05, 24.53], [-2.68, 6.13, 24.53], [-0.69, 5.52, 23.09], [-4.3, 0.66, 23.11], [-2.67, 6.15, 21.69], [-2.32, 0.06, 21.69], [-4.27, 0.67, 20.28], [-0.7, 5.55, 20.24], [-2.21, 0.03, 18.8], [-2.67, 6.12, 18.9]], "largest_force_eV_per_A": 0.077}, "notes_on_the_results": {"warnings": ["Sb has few states at its Fermi level, which its faces, strain or doping can therefore move, and it's calculated without spin–orbit coupling. On this k-mesh its slab shows a gap of 0.11 eV, within which that level is unsure, and the standard errors allow half of it.", "The joined cell has rearranged, moving an atom of Sb in Sb by 2.0 Å, and another search could end elsewhere.", "The crystals have begun to react or mix, and the values include that. These atoms have lost at least half of their shortest bonds to their own crystal, and are bonded to the other: 1 Sb of Sb (from Sb to Co)."]}, "run_times": ["structure search with the learned potential PET-MAD and D3 (156 atoms): 190 s on 16 vCPUs (AMD EPYC).", "r²SCAN+rVV10 relaxation of a slab in our DFT code, 6 runs (36 to 156 atoms): 32 to 3,839 s each on 16 vCPUs (AMD EPYC, Intel Xeon).", "r²SCAN+rVV10 single point of a slab in our DFT code, 4 runs (120 to 156 atoms): 457 to 1,148 s each on 60 vCPUs (Intel Xeon).", "r²SCAN+rVV10 single point of a slab in our DFT code (36 atoms): 101 s on 16 vCPUs (Intel Xeon)."]}